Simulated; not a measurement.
{"formula": "Pd2AgGa8", "space_group": "C2/m", "property": "Bader charges", "method": {"name": "r²SCAN, with Bader's analysis of the density", "program": "our DFT code", "known_error": "In our tests on over 100 crystals, our DFT code's and VASP's mean charges of an element differed by 0.01 e in the median, and by about 0.3 e at most, in perchlorates, where our DFT code's match a calculation with all the electrons."}, "notes": ["Sites are numbered by element in the order of the structure's list, and are given only where an element's atoms differ by 0.05 e or more.", "A Bader charge is not an oxidation state: in a salt it's usually smaller, and in an alloy it also counts how the atoms share the space.", "Our own script averages the atoms' charges, and gives any maximum of the density on a bond between two like atoms of a non-metal or metalloid to those atoms.", "Electrons between the atoms, as in an electride, count as an atom's unless the density has a maximum there."], "structure": {"cell": {"a": 11.652, "b": 7.092, "c": 4.953, "beta": 106.6}, "sites": [["Pd", "4i", 0.2322, 0, 0.9478], ["Ag", "2a", 0, 0, 0], ["Ga", "4i", 0.1931, 0, 0.4226], ["Ga", "4i", 0.4151, 0, 0.7635], ["Ga", "8j", 0.1013, 0.2825, 0.7209]], "relaxed_in": "r²SCAN", "starting_structure": "a calculated one from the Alexandria database"}, "values": {"mean_charges_e": {"Pd": -0.67, "Ag": -0.14, "Ga": 0.19}, "charges_of_unlike_sites_e": {"Ga1": 0.32, "Ga2": 0.03, "Ga3": 0.2}, "mean_basin_volumes_Å3": {"Pd": 19.1, "Ag": 20.1, "Ga": 17.2}}, "ground_state": {"method": "r²SCAN", "program": "our DFT code", "energy_above_hull_meV_per_atom": 103, "magnetic_order": "none"}, "run_times": {"this_property": ["Our DFT code, r²SCAN single point with Bader charges (11 atoms, 480 k-points): 16 s on 16 vCPUs (Intel Xeon)."]}}